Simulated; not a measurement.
{"formula": "Co(C10H2O8)(C4H12N2)·8H2O", "space_group": "P-1", "property": "a calculation that gave no result", "of": {"calculation": "a slab", "settings": {"faces": 3, "most_electrons": 3000, "hybrid_electrons": 1650, "states": true, "thickness": 12, "hybrid": true}, "face": "(1 0 -1)", "cut": "2 of 2"}, "method": {"name": "a slab, for the crystal as relaxed in r²SCAN+U+rVV10 (U = 2.3 eV on Co)", "program": "dft"}, "notes": ["The remaining notes are on the crystal's structure and ground state.", "In our tests on oxides, the gap in r²SCAN with a U missed measured ones by 0.5 eV on average, and was about as often too wide as too narrow.", "r²SCAN+U+rVV10 can choose the wrong magnetic order, or give one to a crystal that really has none."], "caution": "Some of these results are doubtful; see the notes after them.", "structure": {"cell": {"a": 6.631, "b": 8.567, "c": 9.851, "alpha": 103.53, "beta": 100.2, "gamma": 105.62}, "sites": [["N", "2i", 0.1739, 0.0521, 0.6289], ["H", "2i", -0.0082, 0.1915, 0.7241], ["H", "2i", -0.0126, 0.4636, 0.8991], ["H", "2i", 0.0806, 0.251, 0.5796], ["H", "2i", 0.1266, 0.9638, 0.6829], ["H", "2i", 0.2054, 0.2801, 0.9508], ["H", "2i", 0.2899, 0.8525, 0.0027], ["H", "2i", 0.219, 0.5483, 0.8875], ["H", "2i", 0.2714, 0.0786, 0.4425], ["H", "2i", 0.3148, 0.9056, 0.4978], ["H", "2i", 0.3524, 0.9946, 0.1574], ["H", "2i", 0.3299, 0.7651, 0.1964], ["H", "2i", 0.3264, 0.1384, 0.6897], ["H", "2i", 0.382, 0.5701, 0.4906], ["H", "2i", 0.3661, 0.6122, 0.2497], ["H", "2i", 0.3779, 0.2117, 0.0218], ["Co", "1a", 0, 0, 0], ["C", "2i", 0.0125, 0.1429, 0.6172], ["C", "2i", 0.055, 0.4152, 0.3795], ["C", "2i", 0.1249, 0.3201, 0.2576], ["C", "2i", 0.1627, 0.6235, 0.6162], ["C", "2i", 0.2008, 0.9745, 0.4839], ["C", "2i", 0.2141, 0.5396, 0.4949], ["C", "2i", 0.3452, 0.7503, 0.7392], ["O", "2i", 0.0228, 0.161, 0.2067], ["O", "2i", 0.1293, 0.451, 0.9108], ["O", "2i", 0.2318, 0.8976, 0.0828], ["O", "2i", 0.2408, 0.1752, 0.9472], ["O", "2i", 0.2772, 0.4002, 0.2171], ["O", "2i", 0.3599, 0.7311, 0.864], ["O", "2i", 0.4127, 0.7373, 0.2735], ["O", "2i", 0.4742, 0.8654, 0.7093]], "relaxed_in": "r²SCAN+U+rVV10 (U = 2.3 eV on Co)", "starting_structure": "a measured one from the Crystallography Open Database"}, "ground_state": {"method": "r²SCAN+U+rVV10", "program": "dft", "energy_above_hull_meV_per_atom": 98, "magnetic_order": "ferromagnetic", "kind_of_order_is_decided_in_this_method": false}, "notes_on_the_results": {"notes": ["Those differ slightly, which adds to the error of any difference between the runs, and can by itself fail a check.", "The slab of (1 0 -1) gave no values. A run needed more time or memory than it was given.", "The remaining notes are on the crystal's structure and ground state.", "Its volume ends 5% smaller and its cell's b ends 6% shorter than in the measured structure from which it began. The calculation leaves out thermal and zero-point expansion.", "The lowest calculated mixture of competing phases rests on the fitted energy of Co, with which that metal's compounds are usually off by 0.1 eV for each of its atoms, and seldom by over 0.3. Alloys and other metal-rich compounds of Co are left out in r²SCAN+U+rVV10, and one of them might lower the mixture.", "The magnetic order is undecided, since the lowest states are too close to rank with confidence."]}, "run_times": {"this_calculation": ["The learned potential PET-OMat, first guess at the structure, which DFT may not use (63 atoms): 27 s on 4 vCPUs (AMD EPYC).", "The learned potential PET-OMat, screening and relaxations of candidate slabs, 8 runs: from 10 s (at most 96 atoms) to 43 min (at most 200 atoms, 12 faces) on 16 vCPUs (AMD EPYC), summing to 84 min.", "r²SCAN+U+rVV10 relaxation in a fixed cell, 3 runs (spin-polarised): from 2.0 min (126 atoms, 4 k-points, cell with vacuum, 8 steps) to 3.5 min (63 atoms, 36 k-points, 11 steps) on 16 vCPUs, summing to 8.2 min.", "r²SCAN+U+rVV10 single point, 17 runs (spin-polarised): from 20 s (63 atoms, 24 k-points) to 33 min (189 atoms, 35 k-points, cell with vacuum) on 16 vCPUs, summing to 2.0 h.", "r²SCAN+U+rVV10 single point, 3 runs (spin-polarised, cell with vacuum): from 20 min (189 atoms, 45 k-points) to 51 min (315 atoms, 25 k-points) on 32 vCPUs, summing to 1.9 h.", "r²SCAN+U+rVV10 single point with band energies, 3 runs (spin-polarised): from 15 s (63 atoms, 12 k-points, bands at 1 k-point) to 5.2 min (189 atoms, 9 k-points, bands at 17 k-points, cell with vacuum) on 16 vCPUs, summing to 5.7 min.", "HSE06 single point with band energies (63 atoms, 12 k-points, bands at 4 k-points, spin-polarised): 80 s on 16 vCPUs (AMD EPYC).", "HSE06 single point (126 atoms, 4 k-points, spin-polarised, cell with vacuum): 5.1 min on 16 vCPUs (AMD EPYC).", "r²SCAN+U+rVV10 single point, with its SCF unconverged (189 atoms, 6 k-points, spin-polarised, cell with vacuum): 42 min on 16 vCPUs (AMD EPYC).", "r²SCAN+U+rVV10 single point, with its SCF unconverged, 2 runs (189 atoms, 35 k-points, spin-polarised, cell with vacuum): 1.9 to 2.5 h each on 32 vCPUs (Intel Xeon).", "r²SCAN+U+rVV10 single point (189 atoms, 6 k-points, spin-polarised, cell with vacuum): 37 min on 32 vCPUs (AMD EPYC).", "r²SCAN+U+rVV10 single point, out of memory (189 atoms, 35 k-points, spin-polarised, cell with vacuum): 25 s on 32 vCPUs (AMD EPYC).", "Together these used 294 vCPU-hours."]}}